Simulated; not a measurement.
{"formula": "NaGaThCl6", "space_group": "P4_2nm", "property": "refractive index and optical absorption", "method": {"name": "r²SCAN+rVV10 by independent particles, moved to HSE06's gap, without excitons, local fields, phonons or spin–orbit coupling", "program": "dft", "known_error": "In our tests on 54 crystals with direct gaps over 1.2 eV, it missed the refractive index measured below the gap by 3% on average, while Abbe numbers were about a quarter too high, and absorption near the edge was often only half the measured."}, "notes": ["The onsets rest on HSE06's gap, which is too narrow in such halides, and leave out excitons, which lower a real edge and so take back part of that error. In our tests on five, that gap lay from 1.5 eV under the measured edge of absorption to 0.3 above it.", "Coordinates of k are in the reciprocal axes of the conventional cell.", "The remaining notes are on the crystal's structure and ground state.", "The gap of a halide in r²SCAN+rVV10 is typically 25 to 35% too narrow, by our tests."], "structure": {"cell": {"a": 6.562, "c": 12.738}, "sites": [["Na", "2a", 0, 0, 0], ["Ga", "2a", 0, 0, 0.3319], ["Th", "2a", 0, 0, 0.6666], ["Cl", "4c", 0.1885, 0.1885, 0.8277], ["Cl", "4c", 0.2005, 0.2005, 0.5142], ["Cl", "4c", 0.2099, 0.2099, 0.1578]], "relaxed_in": "r²SCAN+rVV10", "starting_structure": "a calculated one from the Alexandria database"}, "values": {"refractive_index_at_long_wavelengths": 1.78, "electronic_permittivity": 3.17, "refractive_index_at_589_nm": 1.82, "refractive_index_at_589_nm_by_polarisation": {"across c": 1.81, "along c": 1.84}, "birefringence_at_long_wavelengths": 0.027, "birefringence_at_589_nm": 0.028, "abbe_number": 27, "onset_of_direct_absorption_at_1_per_μm_eV": 4.67, "onset_above_band_gap_eV": 0.01, "onset_of_direct_absorption_at_10_per_μm_eV": 4.76, "direct_absorption_at_589_nm_per_μm": 0, "efficiency_of_an_ideal_solar_cell_0.5_μm_thick_by_direct_absorption_percent": 0.0}, "ground_state": {"method": "r²SCAN+rVV10", "program": "dft", "energy_above_hull_meV_per_atom": 102, "magnetic_order": "none"}, "notes_on_the_results": {"notes": ["Every transition is moved up by 0.94 eV, which makes the least direct gap 4.66 eV, as in HSE06. That is also its band gap, to within 0.02 eV.", "The transition across r²SCAN+rVV10's least direct gap, at a point near k = (0.5, 0.07, 0.5), is weak: its Kane energy 2|p|²/m is 0.01 eV, as a mean over polarisations (0.01 across c and 0.03 along c). Several states lie at each end, and the Kane energy is summed over those at one end. The first transition at that point whose mean Kane energy is 1 eV or more lies 0.56 eV higher. But absorption is strong just above that gap, so the transition across the least direct gap doesn't describe the edge.", "The polarisations' onsets lie close together: their spread, from where one reaches 1 per μm to where all do, is 0.01 eV.", "Up to 12 eV, the mean ε₂, smoothed by 0.1 eV, has 5 peaks, of which the lowest in energy and the most prominent are 2.3 at 5.4 eV, 3.9 at 6.5 eV, 4.7 at 8.4 eV and 3.8 at 10.7 eV."]}, "run_times": {"this_property": ["HSE06 single point with band energies (18 atoms, 8 k-points, bands at 6 k-points): 49 s on 16 vCPUs (Intel Xeon).", "r²SCAN+rVV10 single point with independent-particle optics (18 atoms, 36 k-points, 18-point k-mesh for the optics, 196 bands, k·p interpolation between the k-points): 2.6 min on 4 vCPUs (Intel Xeon).", "r²SCAN+rVV10 single point with independent-particle optics (18 atoms, 36 k-points, 1 k-point for the optics, 70 empty bands): 87 s on 4 vCPUs (Intel Xeon).", "Together these used 29 vCPU-minutes."]}}